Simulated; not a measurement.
{"title": "On ZnF₂(110), one Zn atom takes 1 Cl in exchange for the surface's halide", "sort": "ligand exchange", "process": "A model of a step in thermal atomic layer etching. Materials and reagents are varied systematically, so this pair needn't be a known or workable etch.", "surface": "ZnF₂(110). The reacting atom is one of the top Zn atoms, chosen for its low coordination. It starts with 5 F as neighbours, of which no F is terminal.", "notation": "Each energy is that of its equation's right side less the left, so it's negative where energy is released. What isn't in square brackets is a gas.", "series": [{"series": "On fluorides and fluorinated surfaces, a metal atom takes 1 Cl in exchange for the surface's halide", "what_changes": "the surface", "here": "ZnF₂(110)"}, {"series": "On surfaces of ZnF₂, a metal atom takes 1 Cl in exchange for the surface's halide", "what_changes": "the face or the site", "here": "ZnF₂(110)"}, {"series": "On the (110) face of a rutile difluoride, a metal atom takes 1 Cl in exchange for the surface's halide", "what_changes": "the compound", "here": "ZnF₂"}, {"series": "On ZnF₂(110), one Zn atom takes 1 of an anionic ligand in exchange for the surface's halide", "what_changes": "the ligand", "here": "Cl"}, {"series": "On ZnF₂(110), one Zn atom takes one Cl after another", "what_changes": "their number", "here": 1}], "method": {"slab": "The slab was cut from the crystal, at r²SCAN+rVV10's lattice, as a stoichiometric and nonpolar one whose ending the learned potential PET-MAD chose. Both its sides were relaxed in r²SCAN+rVV10 before its lowest atoms were held. For this record DFT relaxed all but the 40 held atoms of the slab's 144 (Zn₄₈F₉₆), in a periodic cell of 13.24 by 14.13 Å at 62° (1.65 nm²) that is 30 Å high.", "dft": "Plane-wave PAW DFT in our DFT code, with a cutoff of 570 eV (around which the plane waves fade out), the Γ point alone, Gaussian smearing of 0.02 eV and a dipole correction. Each gas is one molecule in a box, at the same cutoff. Structures were converged on r²SCAN+rVV10's own forces, to 0.03 eV/Å unless a doubt says otherwise, by our optimiser, in which a learned potential only chooses the next point. Each energy is then a single point with a search for lower electronic states, magnetic ones included. The values in HSE06-D3(BJ), rev-vdW-DF2, RPBE and ωB97M-V are such single points on r²SCAN+rVV10's structures, and not those methods' own minima or saddles. RPBE has no dispersion term, so can put a state that dispersion binds, as it does a large adsorbed molecule, far too high. The values on a finer k-mesh are single points on the same structures.", "search": "Each changed surface was searched with the potential PET-MAD-S 1.6, learned from r²SCAN without spin, with D3(BJ) added, in 144 to 624 relaxations from random starts, short hot dynamics, ligands placed anew and hops of anions. Only forms in which every ligand is whole and bonded to the reacting atom, and no other metal atom has moved by over 1.6 Å, were counted. Those counts include a deeper search, from new starts and with more moves of anions, for the surface without its Zn atom and 2 F. The vacancy was also searched without the limit on moves. Molecules' shapes and spins were searched with the learned potential OrbMol-v2. DFT relaxed the lowest one or few of each, and its own lowest is given. A lower form may exist.", "crystal": "The bulk crystal is ZnF₂ in the space group P4_2/mnm, relaxed in r²SCAN+rVV10, with a 5×5×7 mesh of k-points."}, "known_errors": ["This sort missed our check against the temperatures at which chlorosilanes and TiCl₄ begin to etch fluoride powders, which tests only an order. Over 17 cases, the energy of an atom's whole removal from one flat face in r²SCAN+rVV10 put 28 of 38 like pairs (74%) in the measured order, where the mark was 75% and chance gives 50%. Those cases rest on seven slabs, and no other ligand or sort of surface was tested.", "A search with twice the effort and another seed led DFT to a form of one of the changed surfaces over 0.1 eV lower in 11 of 46 repeated cases (by up to 1.33 eV). Those repeats were made without any deeper search. On halides, slabs with 1.5 to 2.1 times the atoms changed 12 cases' energies by 0.076 eV on average (2.1% of their mean size), and by at most 0.22. VASP, on the same structures and where it found the same total moments, changed 26 cases' energies by 0.035 eV on average (1.3% of their mean size), and by at most 0.18. A finer k-mesh changed 24 cases' energies by 0.007 eV on average (0.2% of their mean size), and by at most 0.08.", "With two or more ligands on the atom, one search alone can miss a far lower form. ", "Molecules and crystals passed our check of the changes between like cases, against measured or tabulated enthalpies, which include the vibrations that these energies lack. r²SCAN+rVV10's mean errors, with their shares of the enthalpies' mean size, were 0.17 eV (5%) for 19 sublimations of halides, 0.10 eV (9%) for 13 gaseous dimers and adducts, 0.31 eV (33%) for 9 gas reactions that each exchange two to four F for Cl (half of it from InF₃ alone) and 0.33 eV (35%) for 4 reactions that form gaseous acetylacetonates. In the first two groups its values mostly lie above the enthalpies. On r²SCAN+rVV10's structures the four shares were 4, 8, 50 and 52% in HSE06-D3(BJ); 11, 10, 39 and 46% in rev-vdW-DF2; 43, 42, 41 and 53% in RPBE; 4, 5, 35 and 24% in ωB97M-V.", "Energies are electronic ones, extrapolated to no smearing, with no zero-point, thermal or entropy terms and no spin–orbit coupling. They hold for this slab and coverage, and the slab's size wasn't varied for this case.", "These are differences between minima. No barrier was calculated, nor any decomposition of the ligands, and each gas is the one written molecule, though some would condense or form larger ones."], "values": [{"quantity": "energy to take up the last ligand from its acid", "definition": "[the starting surface] + HCl → [the surface with 1 Cl on its Zn atom and 1 F fewer] + HF", "eV": {"r²SCAN+rVV10": -0.25, "HSE06-D3(BJ)": -0.3, "rev-vdW-DF2": -0.29, "RPBE": -0.08, "ωB97M-V": -0.29, "r²SCAN+rVV10 on a finer k-mesh": -0.25}, "agreement": "The 4 methods with dispersion agree on the sign, and span 0.05 eV, or 20% of r²SCAN+rVV10's value. RPBE, without dispersion, has the same sign as r²SCAN+rVV10."}, {"quantity": "energy for the atom to leave with its ligands", "definition": "[the surface with 1 Cl on its Zn atom and 1 F fewer] → [the surface without its Zn atom and 2 F] + ZnFCl", "eV": {"r²SCAN+rVV10": 3.61, "HSE06-D3(BJ)": 3.16, "rev-vdW-DF2": 2.76, "RPBE": 1.29, "ωB97M-V": 3.45, "r²SCAN+rVV10 on a finer k-mesh": 3.61}, "agreement": "The 4 methods with dispersion agree on the sign, and span 0.85 eV, or 24% of r²SCAN+rVV10's value. RPBE, without dispersion, has the same sign as r²SCAN+rVV10."}, {"quantity": "energy for the atom to leave as its plain halide", "definition": "[the starting surface] → [the surface without its Zn atom and 2 F] + ZnF₂", "eV": {"r²SCAN+rVV10": 4.03, "HSE06-D3(BJ)": 3.59, "rev-vdW-DF2": 3.09, "RPBE": 1.83, "ωB97M-V": 3.85, "r²SCAN+rVV10 on a finer k-mesh": 4.03}, "agreement": "The 4 methods with dispersion agree on the sign, and span 0.94 eV, or 23% of r²SCAN+rVV10's value. RPBE, without dispersion, has the same sign as r²SCAN+rVV10."}, {"quantity": "energy of the whole removal from this site", "definition": "[the starting surface] + HCl → [the surface without its Zn atom and 2 F] + ZnFCl + HF", "eV": {"r²SCAN+rVV10": 3.36, "HSE06-D3(BJ)": 2.86, "rev-vdW-DF2": 2.48, "RPBE": 1.2, "ωB97M-V": 3.17, "r²SCAN+rVV10 on a finer k-mesh": 3.36}, "agreement": "The 4 methods with dispersion agree on the sign, and span 0.88 eV, or 26% of r²SCAN+rVV10's value. RPBE, without dispersion, has the same sign as r²SCAN+rVV10."}, {"quantity": "energy of the vacancy's healing", "definition": "[the surface without its Zn atom and 2 F] → [the surface without its Zn atom and 2 F, with its other metal atoms free to change sites]", "eV": {"HSE06-D3(BJ)": -0.65, "rev-vdW-DF2": -0.64, "RPBE": -0.57, "ωB97M-V": -0.68}}, {"quantity": "energy of the whole removal from the bulk crystal", "definition": "[one Zn atom's share of the bulk crystal] + HCl → ZnFCl + HF", "eV": {"r²SCAN+rVV10": 2.18, "HSE06-D3(BJ)": 1.85, "rev-vdW-DF2": 1.55, "RPBE": 0.65, "ωB97M-V": 2.04}, "agreement": "The 4 methods with dispersion agree on the sign, and span 0.63 eV, or 29% of r²SCAN+rVV10's value. RPBE, without dispersion, has the same sign as r²SCAN+rVV10."}, {"quantity": "energy to take up the last ligand from another reagent", "definition": "[the starting surface] + SiCl₄ → [the surface with 1 Cl on its Zn atom and 1 F fewer] + SiFCl₃", "eV": {"r²SCAN+rVV10": -0.8, "HSE06-D3(BJ)": -0.74, "rev-vdW-DF2": -0.77, "RPBE": -0.55, "ωB97M-V": -0.81, "r²SCAN+rVV10 on a finer k-mesh": -0.8}, "agreement": "The 4 methods with dispersion agree on the sign, and span 0.07 eV, or 9% of r²SCAN+rVV10's value. RPBE, without dispersion, has the same sign as r²SCAN+rVV10."}, {"quantity": "energy of the whole removal from this site by that reagent", "definition": "[the starting surface] + SiCl₄ → [the surface without its Zn atom and 2 F] + ZnFCl + SiFCl₃", "eV": {"r²SCAN+rVV10": 2.82, "HSE06-D3(BJ)": 2.42, "rev-vdW-DF2": 2.0, "RPBE": 0.74, "ωB97M-V": 2.64, "r²SCAN+rVV10 on a finer k-mesh": 2.82}, "agreement": "The 4 methods with dispersion agree on the sign, and span 0.82 eV, or 29% of r²SCAN+rVV10's value. RPBE, without dispersion, has the same sign as r²SCAN+rVV10."}], "notes": ["The energies of leaving and removal are to the vacancy at the atom's own site. Adding the energy of healing gives them once its neighbours have moved."], "states": {"about": "All of these are r²SCAN+rVV10's, unless a key names another method. An atom's number is its place in the cell, and a bonded neighbour is any atom within about 1.3 times the sum of the covalent radii. A slab's gap and edges are those of the whole thin slab at its k-points, surface states and underside included, so they aren't the material's own. Where a molecule has no bound empty level, its LUMO is a state of its box. The dipole is the whole cell's, and is positive where its positive end is on top. Numbers differ from state to state. Positions are those of the reacting atom, its ligands and their bonded neighbours, or of the atoms around a vacancy, with the vacuum along +z.", "each": [{"state": "the starting surface", "formula": "Zn₄₈F₉₆", "bonded_neighbours_Å": {"Zn43": "F87 1.96, F100 2.00, F120 2.00, F97 2.00, F123 2.00"}, "bonds_that_tie_it_to_the_surface_Å": {"Zn43": [1.96, 2.0, 2.0, 2.0, 2.0]}, "bader_charges_e": {"Zn43": 1.52}, "gap_eV": {"r²SCAN+rVV10": 3.79, "HSE06-D3(BJ)": 5.55}, "band_edges_from_the_vacuum_eV": {"r²SCAN+rVV10": {"highest_filled": -8.34, "lowest_empty": -4.55}, "HSE06-D3(BJ)": {"highest_filled": -9.63, "lowest_empty": -4.08}}, "dipole_e_Å": -0.05, "positions_Å": "Zn43 9.98 6.24 13.81; F87 9.83 6.24 11.85; F97 11.22 4.68 13.87; F100 11.22 7.80 13.88; F120 8.77 4.68 14.12; F123 8.77 7.80 14.12"}, {"state": "the surface with 1 Cl on its Zn atom and 1 F fewer", "formula": "Zn₄₈ClF₉₅", "other_starts_relaxed_by_dft_lie_higher_by_eV": [0.06, 0.06, 0.2], "bonded_neighbours_Å": {"Zn43": "F87 2.03, F97 2.06, F99 2.06, F119 2.07, F122 2.07, Cl144 2.58"}, "bonds_that_tie_it_to_the_surface_Å": {"Zn43": [2.03, 2.06, 2.06, 2.07, 2.07]}, "ligands'_bonds_to_metal_atoms_Å": ["Cl: Cl144–Zn22 2.42, Cl144–Zn24 2.42, Cl144–Zn43 2.58"], "rise_from_its_starting_place_Å": 0.07, "bader_charges_e": {"Zn43": 1.49, "Cl144": -0.61}, "gap_eV": {"r²SCAN+rVV10": 3.8, "HSE06-D3(BJ)": 5.41}, "band_edges_from_the_vacuum_eV": {"r²SCAN+rVV10": {"highest_filled": -8.28, "lowest_empty": -4.48}, "HSE06-D3(BJ)": {"highest_filled": -9.42, "lowest_empty": -4.01}}, "dipole_e_Å": 0.04, "positions_Å": "Zn22 13.26 4.62 13.91; Zn24 13.26 7.87 13.91; Zn43 10.29 6.24 13.88; F87 9.83 6.24 11.90; F97 11.27 4.49 13.43; F99 11.27 7.99 13.43; F119 8.91 4.74 14.20; F122 8.91 7.75 14.21; Cl144 12.34 6.24 15.45"}, {"state": "HCl", "formula": "HCl", "bonded_neighbours_Å": {"H1": "Cl2 1.28"}, "bader_charges_e": {"H1": 0.29, "Cl2": -0.29}}, {"state": "HF", "formula": "HF", "bonded_neighbours_Å": {"H1": "F2 0.92"}, "bader_charges_e": {"H1": 0.72, "F2": -0.72}}, {"state": "the surface without its Zn atom and 2 F", "formula": "Zn₄₇F₉₄", "other_starts_relaxed_by_dft_lie_higher_by_eV": [0.1, 0.11], "bonded_neighbours_Å": {"F86": "Zn15 1.92, Zn17 1.93", "F96": "Zn42 1.90, Zn22 1.92", "F99": "Zn24 1.90, Zn43 1.91", "F119": "Zn42 1.91, Zn36 1.92", "Zn43": "F128 1.88, F99 1.91, F90 1.99, F124 2.08, F102 2.10", "Zn36": "F131 1.91, F119 1.92, F121 1.96, F118 2.06, F120 2.14", "Zn38": "F128 1.93, F132 1.93, F131 1.95, F123 2.15, F122 2.17, F121 2.22", "Zn22": "F127 1.92, F96 1.92, F97 1.97, F94 2.00, F95 2.18"}, "gap_eV": {"r²SCAN+rVV10": 3.79, "HSE06-D3(BJ)": 5.56}, "dipole_e_Å": 0.13, "positions_Å": "Zn22 13.20 4.50 13.74; Zn36 6.74 4.86 13.82; Zn38 6.72 7.88 14.09; Zn43 10.00 9.27 13.84; F86 9.79 6.23 11.87; F96 11.29 4.52 13.95; F99 11.41 7.98 13.91; F119 8.34 4.06 14.52"}, {"state": "ZnFCl", "formula": "ZnClF", "bonded_neighbours_Å": {"Zn1": "F2 1.72, Cl3 2.04"}, "bader_charges_e": {"Zn1": 1.22, "Cl3": -0.53}, "homo_lumo_gap_eV": {"r²SCAN+rVV10": 5.99, "HSE06-D3(BJ)": 6.94}, "positions_Å": "Zn1 7.90 8.05 8.11; F2 6.79 8.60 9.31; Cl3 9.21 7.40 6.69"}, {"state": "ZnF₂", "formula": "ZnF₂", "bonded_neighbours_Å": {"Zn1": "F3 1.71, F2 1.71"}, "bader_charges_e": {"Zn1": 1.36, "F3": -0.68}}, {"state": "the surface without its Zn atom and 2 F, with its other metal atoms free to change sites", "formula": "Zn₄₇F₉₄", "other_starts_relaxed_by_dft_lie_higher_by_eV": [0.11], "bonded_neighbours_Å": {"Zn38": "F122 1.93, F86 1.97, F96 2.01, F120 2.03, F131 2.03", "F86": "Zn38 1.97, Zn15 2.03, Zn17 2.03", "F96": "Zn42 1.98, Zn38 2.01, Zn22 2.12", "F120": "Zn24 2.03, Zn43 2.03, Zn38 2.03", "Zn43": "F122 1.93, F90 1.97, F101 2.01, F120 2.03, F123 2.03", "Zn42": "F82 1.96, F96 1.98, F115 2.00, F93 2.01, F131 2.02", "Zn24": "F128 1.94, F127 1.94, F120 2.03, F98 2.03, F99 2.14, F97 2.14", "Zn36": "F119 1.88, F130 1.91, F117 2.01, F118 2.07, F131 2.07"}, "gap_eV": {"r²SCAN+rVV10": 3.79, "HSE06-D3(BJ)": 5.55}, "dipole_e_Å": 0.3}, {"state": "SiCl₄", "formula": "SiCl₄", "bonded_neighbours_Å": {"Si1": "Cl3 2.02, Cl2 2.02, Cl5 2.02, Cl4 2.02"}, "bader_charges_e": {"Si1": 3.03, "Cl5": -0.76}}, {"state": "SiFCl₃", "formula": "SiCl₃F", "bonded_neighbours_Å": {"Si1": "F2 1.57, Cl3 2.01, Cl4 2.01, Cl5 2.01"}, "bader_charges_e": {"Si1": 3.14, "F2": -0.86, "Cl5": -0.76}}]}, "run_times": ["r²SCAN+rVV10 relaxation in our DFT code, with the learned potential PET-MAD choosing the steps, 10 runs (141 to 144 atoms): 34 to 49 s each on 16 vCPUs (AMD EPYC).", "r²SCAN+rVV10 single point in our DFT code, with a search for lower electronic states, 14 runs (141 to 144 atoms): 64 to 260 s each on 16 vCPUs (AMD EPYC).", "search for low forms with the learned potential PET-MAD and D3(BJ), 4 runs (141 to 144 atoms): 1,253 to 4,785 s each on 16 vCPUs (AMD EPYC, Intel Xeon).", "search for low forms with the learned potential PET-MAD and D3(BJ), 2 runs (141 to 144 atoms): 1,988 to 2,667 s each on 32 vCPUs (AMD EPYC, Intel Xeon).", "rev-vdW-DF2 single point in our DFT code, with a search for lower electronic states, 4 runs (141 to 144 atoms): 45 to 59 s each on 16 vCPUs (AMD EPYC).", "RPBE single point in our DFT code, with a search for lower electronic states, 4 runs (141 to 144 atoms): 33 to 42 s each on 16 vCPUs (AMD EPYC).", "HSE06-D3(BJ) single point in our DFT code, with a search for lower electronic states, 3 runs (141 to 144 atoms): 16 to 18 s each on one H200.", "ωB97M-V single point in our DFT code, with a search for lower electronic states, 2 runs (141 to 144 atoms): 42 to 44 s each on one H200.", "ωB97M-V single point in our DFT code, with a search for lower electronic states, 2 runs (141 to 144 atoms): 42 to 46 s each on one H100.", "search for a molecule's low forms with the learned potential OrbMol-v2, 6 runs (2 to 5 atoms): 9 to 18 s each on 8 vCPUs (AMD EPYC, Intel Xeon).", "r²SCAN+rVV10 relaxation of a molecule in our DFT code, with the learned potential OrbMol-v2 choosing the steps, 6 runs (2 to 5 atoms): 12 to 17 s each on 16 vCPUs (AMD EPYC).", "r²SCAN+rVV10 single point of a molecule in our DFT code, with a search for lower electronic states, 12 runs (2 to 5 atoms): 27 to 37 s each on 8 vCPUs (AMD EPYC).", "rev-vdW-DF2 single point of a molecule in our DFT code, with a search for lower electronic states, 6 runs (2 to 5 atoms): 16 to 26 s each on 8 vCPUs (AMD EPYC).", "RPBE single point of a molecule in our DFT code, with a search for lower electronic states, 6 runs (2 to 5 atoms): 9 to 12 s each on 8 vCPUs (AMD EPYC).", "HSE06-D3(BJ) single point of a molecule in our DFT code, with a search for lower electronic states, 6 runs (2 to 5 atoms): 17 to 28 s each on 8 vCPUs (AMD EPYC).", "ωB97M-V single point of a molecule in our DFT code, with a search for lower electronic states, 6 runs (2 to 5 atoms): 60 to 99 s each on 8 vCPUs (AMD EPYC).", "HSE06-D3(BJ) single point in our DFT code, with a search for lower electronic states (141 atoms): 18 s on one H100.", "r²SCAN+rVV10 single point of the bulk crystal in our DFT code, with a search for lower electronic states (6 atoms): 3 s on 16 vCPUs (AMD EPYC).", "rev-vdW-DF2 single point of the bulk crystal in our DFT code, with a search for lower electronic states (6 atoms): 4 s on 16 vCPUs (AMD EPYC).", "RPBE single point of the bulk crystal in our DFT code, with a search for lower electronic states (6 atoms): 3 s on 16 vCPUs (AMD EPYC).", "HSE06-D3(BJ) single point of the bulk crystal in our DFT code, with a search for lower electronic states (6 atoms): 47 s on 16 vCPUs (AMD EPYC).", "ωB97M-V single point of the bulk crystal in our DFT code, with a search for lower electronic states (6 atoms): 15 s on one H200."]}